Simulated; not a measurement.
{"formula": "MgCoP", "space_group": "Pnma", "property": "orbital make-up of the electronic states", "method": {"name": "r²SCAN, with Löwdin's projections of the states", "program": "our DFT code", "known_error": "In our tests on 61 crystals, our DFT code and VASP agreed within 0.05 eV on a centre and 1 point on a share nine times in ten, but another choice of orbitals often changes a share by 10 to 60% of itself, and typically moves a centre by 0.1 eV, or by 0.3 for an early metal's d and 0.7 for a metal's p."}, "notes": ["Our DFT code projects the states on free atoms' orbitals, made orthogonal by Löwdin's method, and our own script averages over energy, so counts and shares are approximate.", "A shell's centre is the mean energy of the middle 80% of its filled states, over all its element's atoms, and its marks are the means around their 10% and 90% points. Its count includes its share of the bonds, so a formally empty shell has one too.", "Energies are from the Fermi level, and states are counted down to −12 eV, or −17 for P 3p. A shell may have gaps between its marks, so its centre is a mean and needn't be a level. Weight in a distant band can pull a mark far out, and the centre too.", "Densities of states are of both spins, and are converged to about 5%, except beside narrow peaks and in dips. Those at the Fermi level are averaged over about 0.1 eV, so beside a steep edge they take in its tail.", "The rest of the states lies in shells that aren't named, such as most elements' outer s, or in no orbital, as between the atoms. Most metals' empty p shells aren't projected on, so their neighbours' counts and shares take in part of that weight.", "The remaining notes are on the crystal's structure and ground state.", "r²SCAN puts the magnetic metals Cr, Fe and Co too low in energy beside many of their compounds, so one that has been made can seem unstable, most of all where that element is among its competing phases.", "r²SCAN can give a metal moments that are too large, or that the real one lacks, and can choose the wrong order."], "values": {"filled_shells": {"Co 3d": {"electrons_per_atom": 8.1, "centre_eV": -2.14, "lower_mark_eV": -4.7, "upper_mark_eV": -0.7}, "P 3p": {"electrons_per_atom": 4.3, "centre_eV": -5.0, "lower_mark_eV": -7.0, "upper_mark_eV": -2.1}}, "states_at_the_fermi_level_per_eV_per_atom": 0.42, "mean_states_per_eV_per_atom_in_ranges_from_the_fermi_level": {"−1.5 to 0 eV": 0.66, "−0.3 to 0 eV": 0.46, "0 to 0.3 eV": 0.36, "0 to 1.5 eV": 0.42}, "shares_at_the_fermi_level_percent": {"Co 3d": 63, "P 3p": 25, "the rest": 13}, "states_at_the_fermi_level_per_eV_per_atom_of_its_element": {"Co 3d": 0.78, "P 3p": 0.31}}, "structure": {"cell": {"a": 6.211, "b": 3.77, "c": 6.654}, "sites": [["Mg", "4c", 0.0074, 0.25, 0.1796], ["Co", "4c", 0.1477, 0.25, 0.5591], ["P", "4c", 0.2904, 0.25, 0.881]], "relaxed_in": "r²SCAN", "starting_structure": "a calculated one from the Open Quantum Materials Database"}, "ground_state": {"method": "r²SCAN", "program": "our DFT code", "energy_above_hull_meV_per_atom": 53, "magnetic_order": "antiferromagnetic"}, "notes_on_the_results": {"notes": ["Within 1.5 eV of the Fermi level the density of states, per eV and atom and averaged over about 0.1 eV, is highest (1.18) at the lower end of that range. Within 1.5 eV of the Fermi level it is lowest (0.15) at the upper end of that range."]}, "run_times": {"this_property": ["Our DFT code, r²SCAN single point with density of states (12 atoms, 360 k-points, 1,870-point k-mesh for the density of states, spin-polarised): 1.8 min on 16 vCPUs (AMD EPYC)."]}}